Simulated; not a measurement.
{"formula": "Pt9InSb2", "space_group": "P4/mmm", "property": "plasma frequency and Fermi velocity", "method": {"name": "r²SCAN", "program": "The DFT code and BoltzTraP2 26.3.1", "known_error": "In our tests on 28 metals, its plasma frequencies missed the measured ones by 13% in the median and were mostly too high, most of all in the magnets Fe and FeSn, at 1.7 and 2.6 times the measured."}, "notes": ["BoltzTraP2 interpolated the bands from 270 irreducible k-points. The sums over the Fermi surface are at 300 K, without spin–orbit coupling. The plasma frequency is Drude's, unscreened. All electrons are taken to have one mean free path λ, which isn't calculated. Correlations that make electrons heavier are left out."], "values": {"plasma_frequency_eV": 2.58, "rms_fermi_velocity_1e5_m_per_s": 3.62, "resistivity_times_mean_free_path_1e-16_ohm_m2": 29.6, "lowest_plasma_frequency_eV": 2.05, "highest_plasma_frequency_eV": 2.81, "resistivity_times_mean_free_path_along_best_axis_1e-16_ohm_m2": 25.9, "resistivity_times_mean_free_path_along_worst_axis_1e-16_ohm_m2": 41.7}, "structure": {"cell": {"a": 4.041, "c": 12.102}, "sites": [["Pt", "1a", 0, 0, 0], ["Pt", "2e", 0, 0.5, 0.5], ["Pt", "2g", 0, 0, 0.3365], ["Pt", "4i", 0, 0.5, 0.1671], ["In", "1c", 0.5, 0.5, 0], ["Sb", "2h", 0.5, 0.5, 0.3271]], "relaxed_in": "r²SCAN", "starting_structure": "a calculated one from the Alexandria database"}, "ground_state": {"method": "r²SCAN", "program": "dft", "energy_above_hull_meV_per_atom": 73, "magnetic_order": "none"}, "notes_on_the_results": {"notes": ["The plasma frequency is 2.81 eV in the ab plane and 2.05 along c, with a root mean square of 2.58. On their own k-mesh, these sums have 0.32 states per eV and atom at the Fermi level.", "The resistivity times λ is 25.9 × 10⁻¹⁶ Ω m² in the ab plane and 41.7 along c, with a harmonic mean of 29.6."]}, "run_times": {"this_property": ["r²SCAN single point with band energies (12 atoms, 256 k-points, bands at 50 k-points): 31 s on 4 vCPUs (Intel Xeon).", "r²SCAN single point with band energies, 4 runs (12 atoms, 256 k-points): from 12 s (bands at 270 k-points) to 34 s (bands at 320 k-points) on 16 vCPUs, summing to 85 s.", "BoltzTraP2, band interpolation and Boltzmann transport, 3 runs (12 atoms, 9 bands): from 2 s (50 irreducible k-points) to 3 s (270 irreducible k-points) on 4 vCPUs (AMD EPYC), summing to 8 s.", "Together these used 25 vCPU-minutes."]}}